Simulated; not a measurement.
{"formula": "AmN", "space_group": "Fm-3m", "property": "Bader charges", "method": {"name": "r²SCAN, with Bader's analysis of the density", "program": "our DFT code", "known_error": "In our tests on over 100 crystals, our DFT code's and VASP's mean charges of an element differed by 0.01 e in the median, and by about 0.3 e at most, in perchlorates, where our DFT code's match a calculation with all the electrons."}, "notes": ["A Bader charge is not an oxidation state: in a salt it's usually smaller, and in an alloy it also counts how the atoms share the space.", "Our own script averages the atoms' charges, and gives any maximum of the density on a bond between two like atoms of a non-metal or metalloid to those atoms.", "Electrons between the atoms, as in an electride, count as an atom's unless the density has a maximum there.", "The values leave out spin–orbit coupling.", "The remaining notes are on the crystal's structure and ground state.", "Rough estimates, from structures that learned potentials relaxed, put some other structures of this formula higher, and DFT didn't calculate them.", "Nearly all the compounds of Am from which the hull is built are copies of like elements' compounds, so a missing competing phase is likelier than usual.", "A partly filled 5f shell has several states in r²SCAN, and a calculation can end in one that is up to 0.1 eV per atom above the lowest, with another gap and another ranking of the magnetic orders. In our tests, r²SCAN's volumes for metals with moments on americium ran from 4 to 15% too large. In our tests against measurement, r²SCAN bound trivalent americium too weakly, by about 0.8 eV for each Am atom, and tetravalent by 0.4. So it can make americium divalent where it really isn't.", "The ground state's moments on americium are the spins alone, without the orbital moments that spin–orbit coupling brings. In trivalent americium, the usual kind, the orbital moment cancels the spin, so americium may really have no moment.", "DFT can miss strong correlation in the 5f bands of americium, so the real states at the Fermi level may be quite different.", "r²SCAN can give a metal moments that are too large, or that the real one lacks, and can choose the wrong order."], "caution": "The crystal's structure or ground state is in some doubt; see the notes after the results.", "values": {"mean_charges_e": {"Am": 1.64, "N": -1.64}, "mean_basin_volumes_Å3": {"Am": 18.0, "N": 13.3}}, "structure": {"cell": {"a": 5.003}, "sites": [["Am", "4a", 0, 0, 0], ["N", "4b", 0.5, 0.5, 0.5]], "relaxed_in": "r²SCAN", "starting_structure": "a guess, made by putting other elements into another crystal's structure, with its cell estimated from like compounds, by learned potentials and a fit to DFT's volumes"}, "ground_state": {"method": "r²SCAN", "program": "our DFT code", "energy_above_hull_meV_per_atom": 0, "magnetic_order": "ferromagnetic", "kind_of_order_is_decided_in_this_method": false}, "notes_on_the_results": {"notes": ["The remaining notes are on the crystal's structure and ground state.", "Spin–orbit coupling takes the ground state's density of states at the Fermi level from 1.02 to 1.44 per eV per atom. So large a change may come from a sharp peak, and is then unreliable.", "Its orders lie further apart than couplings of spins could put them, mostly by their fillings of the 5f orbitals, so the order is in doubt."]}, "run_times": {"this_property": ["Our DFT code, r²SCAN single point with Bader charges (2 atoms, 19×19×19 k-mesh, spin-polarised): 33 s on 4 vCPUs (Intel Xeon)."]}}